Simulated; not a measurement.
{"formula": "PdAu7", "space_group": "Fm-3m", "property": "orbital make-up of the electronic states", "method": {"name": "r²SCAN, with Löwdin's projections of the states", "program": "our DFT code", "known_error": "In our tests on 61 crystals, our DFT code and VASP agreed within 0.05 eV on a centre and 1 point on a share nine times in ten, but another choice of orbitals often changes a share by 10 to 60% of itself, and typically moves a centre by 0.1 eV, or by 0.3 for an early metal's d and 0.7 for a metal's p."}, "notes": ["Our DFT code projects the states on free atoms' orbitals, made orthogonal by Löwdin's method, and our own script averages over energy, so counts and shares are approximate.", "A shell's centre is the mean energy of the middle 80% of its filled states, over all its element's atoms, and its marks are the means around their 10% and 90% points. Its count includes its share of the bonds, so a formally empty shell has one too.", "Energies are from the Fermi level, and states are counted down to −12 eV. A shell may have gaps between its marks, so its centre is a mean and needn't be a level. Weight in a distant band can pull a mark far out, and the centre too.", "Densities of states are of both spins, and are converged to about 5%, except beside narrow peaks and in dips. Those at the Fermi level are averaged over about 0.1 eV, so beside a steep edge they take in its tail.", "These states are calculated without spin–orbit coupling, which would split Au 5d."], "caution": "Some of these results are doubtful; see the notes after them.", "values": {"filled_shells": {"Pd 4d": {"electrons_per_atom": 9.5, "centre_eV": -2.07, "lower_mark_eV": -4.8, "upper_mark_eV": -1.0}, "Au 5d": {"electrons_per_atom": 9.8, "centre_eV": -4.16, "lower_mark_eV": -6.2, "upper_mark_eV": -2.0}}, "states_at_the_fermi_level_per_eV_per_atom": 0.28, "mean_states_per_eV_per_atom_in_ranges_from_the_fermi_level": {"−1.5 to 0 eV": 0.64, "−0.3 to 0 eV": 0.34, "0 to 0.3 eV": 0.21, "0 to 1.5 eV": 0.26}, "shares_at_the_fermi_level_percent": {"Au 5d": 31, "Pd 4d": 10, "the rest": 59}, "states_at_the_fermi_level_per_eV_per_atom_of_its_element": {"Pd 4d": 0.22, "Au 5d": 0.098}}, "structure": {"cell": {"a": 8.191}, "sites": [["Pd", "4a", 0, 0, 0], ["Au", "4b", 0.5, 0.5, 0.5], ["Au", "24d", 0, 0.25, 0.25]], "relaxed_in": "r²SCAN", "starting_structure": "a calculated one from the Alexandria database"}, "ground_state": {"method": "r²SCAN", "program": "our DFT code", "energy_above_hull_meV_per_atom": 3, "magnetic_order": "none"}, "notes_on_the_results": {"notes": ["Within 1.5 eV of the Fermi level the density of states, per eV and atom and averaged over about 0.1 eV, is highest (1.44) at the lower end of that range. Within 1.5 eV of the Fermi level it is lowest (0.20) at +0.25 eV.", "The rest of the states lies in shells that aren't named, such as most elements' outer s, or in no orbital, as between the atoms. At the Fermi level it is so large that the named shells are a poor description. Most metals' empty p shells aren't projected on, so their neighbours' counts and shares take in part of that weight."]}, "run_times": {"this_property": ["Our DFT code, r²SCAN single point with density of states (8 atoms, 8×8×8 k-mesh, 14×14×14 k-mesh for the density of states): 28 s on 4 vCPUs (AMD EPYC)."]}}